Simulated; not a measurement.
{"formula": "MnNi6Rh2", "space_group": "C2/m", "property": "plasma frequency and Fermi velocity", "method": {"name": "r²SCAN", "program": "The DFT code and BoltzTraP2 26.3.1", "known_error": "In our tests on 28 metals, its plasma frequencies missed the measured ones by 13% in the median and were mostly too high, most of all in the magnets Fe and FeSn, at 1.7 and 2.6 times the measured."}, "notes": ["BoltzTraP2 interpolated the bands from 4302 irreducible k-points. The sums over the Fermi surface are at 300 K, without spin–orbit coupling. The plasma frequency is Drude's, unscreened. All electrons are taken to have one mean free path λ, which isn't calculated. Correlations that make electrons heavier are left out.", "These are the figures of the magnetic order that is given, and can change much with that order.", "The remaining notes are on the crystal's structure and ground state.", "r²SCAN can give a metal moments that are too large, or that the real one lacks, and can choose the wrong order."], "structure": {"cell": {"a": 10.888, "b": 3.563, "c": 5.729, "beta": 108.51}, "sites": [["Mn", "2a", 0, 0, 0], ["Ni", "4i", 0.1162, 0, 0.6728], ["Ni", "4i", 0.2244, 0, 0.3308], ["Ni", "4i", 0.3285, 0, 0.0022], ["Rh", "4i", 0.4403, 0, 0.6629]], "relaxed_in": "r²SCAN", "starting_structure": "a calculated one from the Alexandria database"}, "values": {"plasma_frequency_eV": 4.23, "rms_fermi_velocity_1e5_m_per_s": 2.84, "resistivity_times_mean_free_path_1e-16_ohm_m2": 10.4, "lowest_plasma_frequency_eV": 3.76, "highest_plasma_frequency_eV": 4.47, "resistivity_times_mean_free_path_along_best_axis_1e-16_ohm_m2": 9.24, "resistivity_times_mean_free_path_along_worst_axis_1e-16_ohm_m2": 11.7, "spin_polarisation_of_current_percent": 58}, "ground_state": {"method": "r²SCAN", "program": "dft", "energy_above_hull_meV_per_atom": 40, "magnetic_order": "ferromagnetic"}, "notes_on_the_results": {"notes": ["The plasma frequency is 4.47 eV along b, 4.41 along a and 3.76 normal to the ab plane, with a root mean square of 4.23.", "The resistivity times λ is 9.24 × 10⁻¹⁶ Ω m² along b, 10.5 at 2° from [10−1] and 11.7 at 25° from the normal to the ab plane, with a harmonic mean of 10.4.", "The mean plasma frequency is 3.75 eV for the majority spin and 1.95 eV for the minority spin, which add in squares. In these sums the two spins have 0.26 and 0.73 states per eV and atom, with root-mean-square velocities of 4.89 and 1.53 × 10⁵ m/s. With one relaxation time, the current's spin polarisation is 58%, in favour of the majority spin."]}, "run_times": {"this_property": ["r²SCAN single point with band energies, 20 runs (9 atoms, 972 k-points, spin-polarised): from 21 s to 55 s (both of those: bands at 430 k-points) on 16 vCPUs (AMD EPYC), summing to 12 min.", "BoltzTraP2, band interpolation and Boltzmann transport, 3 runs (9 atoms, 18 bands): from 22 s (218 irreducible k-points) to 30 s (1,513 irreducible k-points) on 4 vCPUs, summing to 74 s.", "BoltzTraP2, band interpolation and Boltzmann transport (9 atoms, 18 bands, 4,302 irreducible k-points): 66 s on 32 vCPUs (Intel Xeon).", "Together these used 3.9 vCPU-hours."]}}